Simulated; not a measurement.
{"formula": "Ti2AlC", "space_group": "R3m", "property": "surface energy and work function", "of": {"face": "(0 0 0 1)", "terminations": ["Al, with Ti at 2.30 Å beneath it as cut", "Ti, with C at 1.13 Å beneath it as cut"]}, "method": {"name": "r²SCAN on a slab", "program": "dft", "known_error": "In our r²SCAN tests, work functions were 0.2 eV too low on average and up to 0.7 (37 faces of 16 crystals), and five elements' mean surface energies within 21% of measurement; compounds' are untested."}, "notes": ["The surface stress is rough: in our test on one face of a metal, it went from 0.8 to 1.9 N/m with the mesh and the thickness.", "The cut breaks 37.3 Ti–Al (2.90 Å) bonds per nm², for the two new faces together.", "The slab's two sides differ, so its energy and stress are their means, and any pair of numbers is in the order of the terminations.", "The slab is bare and stoichiometric. A learned potential (PET-OMat) chose its cut and starting positions, from which r²SCAN relaxed it, with its middle held. A reconstruction may have been missed, and no other thickness was tried."], "caution": "The crystal's structure or ground state is in some doubt; see the notes after the results.", "structure": {"cell": {"a": 3.049, "c": 20.66}, "sites": [["Ti", "3a", 0, 0, 0], ["Ti", "3a", 0, 0, 0.2224], ["Al", "3a", 0, 0, 0.4446], ["C", "3a", 0, 0, 0.6119]], "relaxed_in": "r²SCAN", "starting_structure": "a calculated one from the Alexandria database", "slab": {"atoms": 8, "thickness_A": 13.8, "surface_cell": {"a": 3.05, "b": 3.05, "gamma": 120.0}}}, "values": {"mean_surface_energy_J_per_m2": 2.08, "work_function_eV": [4.21, 4.68], "mean_tensile_surface_stress_averaged_over_directions_N_per_m": 1.7, "outer_atoms_move_out_from_slab_middle_A": [{"Al": -0.04}, {"Ti": -0.02}]}, "ground_state": {"method": "r²SCAN", "program": "dft", "energy_above_hull_meV_per_atom": 27, "magnetic_order": "none"}, "notes_on_the_results": {"notes": ["Another cut of this face gives 2.06 J/m², as the mean of its two sides.", "The remaining notes are on the crystal's structure and ground state.", "The crystal lies 27 meV per atom above another structure of this formula, one from the Materials Project in space group P6_3/mmc."]}, "run_times": {"this_property": ["The learned potential PET-OMat, first guess at the structure, which DFT may not use (4 atoms): 11 s on 4 vCPUs (AMD EPYC).", "The learned potential PET-OMat, screening and relaxations of candidate slabs, 3 runs (at most 112 atoms): from 30 s (1 face) to 2.2 min (13 faces) on 16 vCPUs, summing to 3.4 min.", "r²SCAN relaxation in a fixed cell, 2 runs (8 atoms, 144 k-points, cell with vacuum): 10 s (4 steps) and 21 s (5 steps) on 4 vCPUs.", "r²SCAN relaxation in a fixed cell, 2 runs (24 atoms, 72 k-points, cell with vacuum, 5 steps): 23 to 30 s each on 16 vCPUs (AMD EPYC).", "r²SCAN single point, 5 runs: from 10 s (8 atoms, 324 k-points, cell with vacuum) to 45 s (4 atoms, 3,744 k-points) on 4 vCPUs (AMD EPYC), summing to 2.2 min.", "r²SCAN single point, 2 runs (24 atoms, 144 k-points, cell with vacuum): 22 to 85 s each on 16 vCPUs.", "Together these used 1.8 vCPU-hours.", "These runs were for 4 cuts of its faces together."]}}